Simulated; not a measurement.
{"property": "XPS core-level shifts at a defect", "host": "germanium", "formula": "Ge", "space_group": "Fd-3m", "defect": "Al on a site of Ge next to S on a site of Ge", "symbol": "Al_Ge–S_Ge(+1)", "charge": 1, "series": ["Core-level shifts of Al in germanium", "Core-level shifts of the host's atoms around a guest on a site of Ge next to S on a site of Ge in germanium"], "method": "Every value is calculated by DFT, and not measured, in the plane-wave PAW program VASP 6.6.1. The cell has 216 sites, on the measured lattice (at 298 K, doi:10.1107/S0021889875010965), with one mean-value k-point, a cutoff of 410 eV, a finer grid for the density than usual and the PAW files Al_GW, Ge_GW and S_GW. The Ge that gets a hole has Ge_d_GW instead, whose d shell is in the valence, both with the hole and without, but not in the relaxation or the table of atoms. The start is the lowest state of this charge in an earlier search of many sites, shapes and spins, in r²SCAN and HSE06. Its relaxation is in the meta-GGA r²SCAN, as a closed shell. That state's bonds, charges and core levels are used to choose at most three atoms, within 5.5 Å of the defect. On that structure, r²SCAN, the screened hybrid HSE06 and the GGA PBEsol give each one's binding energy as the difference of two total energies (ΔSCF), without and with a whole core hole. Its electron leaves the cell, the valence electrons relax, and the atoms and the other core electrons are held. The hole has no spin, and there is no spin–orbit coupling. Such an energy holds a constant of the PAW file, so only its shift is given, from a reference in the same supercell. Our own code aligns each cell with the perfect one by its far atoms' core levels, and takes out the potential of a charged defect's images, as Kumagai and Oba's point charges (Phys. Rev. B 89, 195205) in the crystal's calculated static permittivity. Bader charges are from critic2, with the smooth valence density summed in the whole density's basins, so they can differ from all-electron ones. The warm-ups start from neutral atoms' density, which in a charged cell draws a harmless warning from VASP's mixer (BRMIX).", "definitions": "A positive shift is to a higher binding energy. It's that between two peaks of one sample, with one Fermi level, in the limit of few defects. A defect that moves the Fermi level also moves all the peaks together, which isn't counted. A charged defect's own potential is counted, with no screening by free carriers or by a nearby defect of the other sign. The initial-state part is from the Kohn–Sham core level in the ground state, and the screening part is the rest, which is negative where the electrons screen the hole better than at the reference. The final state is the one that an SCF with a closed shell reached, and there are no satellites, widths or intensities. Few atoms lie beside a dilute defect, so a shift doesn't show that its peak could be seen. A small v is a vacancy.", "lab_check": "This method missed its lab check, whose mark was a mean miss of 25%. On 36 shifts of a host's atom with one or two known bonds changed, r²SCAN's mean miss was 0.63 eV, or 56% of the measured shifts' mean size (59% in HSE06 and 52% in PBEsol). Of the 34 that were measured at 0.3 eV or more, it gave 33 the right sign and 1 almost no shift, but it gave the smaller shift of Si–H in silicon the wrong sign. All are lines of O, C, Si, Ge or As, so no metal's line was checked, and none was measured at a lone defect in a bulk crystal. They are of the same bond at a surface, at an interface or in a film, where its strain, screening and charge differ. Our shift was too large in 13 of the 14 where our defect was charged (mostly O–H), and too small in 15 of the 22 where it was neutral. On 6 shifts between two forms of a guest, mostly in heavily doped or implanted samples, r²SCAN's mean miss was 2.55 eV (89%), with every sign right. Most of that miss is from two shifts in SiO₂ between forms of opposite charge, which it made about 2.5 times too large.", "known_error": "In our tests in r²SCAN, a cell about twice as large moved 35 shifts at 16 charged defects by a mean 0.02 eV (1.5% of their mean size) and at most 0.08, and 12 shifts at 6 neutral ones by a mean 0.04 eV (6%) and at most 0.15, at a deep defect in silicon. A cutoff of 600 eV with harder PAW files for the light elements moved 20 shifts by a mean 0.01 eV (0.7%). Like atoms' core levels in the perfect cells differ by up to 0.04 eV, and mostly by under 0.01, so a shift of under 0.1 eV means little. Searching 61 defects again, with three times the random moves, found a lower state at 7 of their 183 stable charges (4%).", "notes": ["With one k-point, atoms that should be alike beside a deep defect in silicon can differ in their places and shifts, and the most shifted of them is the one given. This host's narrow gap probably gives it the same error.", "In our tests on a few gas molecules, the frozen core of this PAW file for S made S 2p shifts about 6% larger than all-electron ΔSCF's in PySCF.", "In our tests on a few gas molecules, the frozen core of this PAW file for Al put two Al 2p shifts a mean 0.15 eV (12%) off all-electron ΔSCF's in PySCF."], "lines": [{"line": "S 2p", "atom": "S1", "which": "the defect's own S", "neighbours_in_r²SCAN": "1 Al at 2.44 Å and 3 Ge at 2.50 to 2.51 Å", "Bader_charge_in_r²SCAN_e": -0.98, "against": "the line of S_Ge(0) in the same crystal", "no_value": {"r²SCAN": "With the core hole, the far atoms feel about half of the usual charge or less, by a rough test of ours. So unless a filled defect level is only polarised, the valence band may have given the defect much of an electron, leaving a hole spread over the cell, whose energy this cell can't give."}}, {"line": "Al 2p", "atom": "Al2", "which": "the defect's own Al", "neighbours_in_r²SCAN": "1 S at 2.44 Å and 3 Ge at 2.45 to 2.46 Å", "Bader_charge_in_r²SCAN_e": 1.87, "against": "the line of Al_Ge(-1) in the same crystal", "note": "With the hole the lowest empty level lies only 0.14 eV in PBEsol above the highest filled one, at this k-point. So some charge may have fallen towards that hole, or another final state may lie close by, and this shift is less sure.", "shift_eV": {"r²SCAN": 1.27, "HSE06": 1.29, "PBEsol": 1.16}, "agreement_between_methods": "The three methods agree on the sign. They span 0.13 eV, or 10% of their mean size.", "parts_in_r²SCAN_eV": {"initial_state": 1.19, "screening": 0.08}, "alignment_and_images_included_in_r²SCAN_eV": 0.3, "reference_sites_in_r²SCAN": [{"neighbours": "4 Ge at 2.44 to 2.45 Å", "Bader_charge_e": 1.84}]}, {"line": "Ge 2p", "atom": "Ge4", "which": "the Ge whose bonds the defect changes most, or one of several such, which is on or near a site of its own, 2.5 Å from the nearest part of the defect", "neighbours_in_r²SCAN": "3 Ge at 2.43 to 2.46 Å and 1 Al at 2.45 Å", "Bader_charge_in_r²SCAN_e": -0.49, "against": "the line of Ge in the perfect crystal", "shift_eV": {"r²SCAN": -0.18, "HSE06": -0.18, "PBEsol": -0.15}, "agreement_between_methods": "The three methods agree on the sign. They span 0.03 eV, or 18% of their mean size.", "parts_in_r²SCAN_eV": {"initial_state": -0.17, "screening": -0.01}, "alignment_and_images_included_in_r²SCAN_eV": 0.15, "reference_sites_in_r²SCAN": [{"neighbours": "4 Ge at 2.45 Å", "Bader_charge_e": 0.0}]}], "structure_in_r²SCAN": {"shape": "One S lies on a 4-fold site of Ge, with 1 Al at 2.44 Å and 3 Ge at 2.50 to 2.51 Å. One Al lies on a 4-fold site of Ge, with 1 S at 2.44 Å and 3 Ge at 2.45 to 2.46 Å. Those two atoms are 2.44 Å apart.", "largest_force_eV_per_Å": 0.02, "triplet_above_the_closed_shell_at_this_structure_and_k_point_eV": 0.56, "nearest_and_most_shifted_atoms": {"columns": "atom, x, y and z (Å from the defect's middle), Bader charge (e), and initial-state shift (eV; Al 2p, Ge 2p and S 2p) from its own site in the perfect crystal, or for one of the defect's own atoms from its reference. The initial-state shifts of Ge are rough here, with the d shell frozen, which has moved them by up to 0.6 eV, or more than their size", "rows": ["S1 0.704 0.704 0.702 -0.98 +0.98", "Al2 -0.703 -0.704 -0.702 +1.87 +1.19", "Ge3 -2.138 0.682 -2.128 -0.49 -0.26", "Ge4 0.682 -2.138 -2.128 -0.49 -0.26", "Ge5 -2.136 -2.136 0.687 -0.48 -0.24", "Ge6 2.122 2.122 -0.793 +0.21 +1.02", "Ge7 2.121 -0.800 2.130 +0.21 +1.06", "Ge8 -0.800 2.121 2.130 +0.21 +1.06", "Ge9 3.500 3.501 0.698 +0.00 +0.32", "Ge10 3.499 0.695 3.504 +0.00 +0.32", "Ge11 0.695 3.499 3.504 +0.00 +0.32", "Ge12 3.487 0.612 -2.177 +0.00 +0.29", "Ge13 0.612 3.488 -2.177 +0.00 +0.29", "Ge14 3.488 -2.181 0.617 +0.00 +0.29", "Ge15 -2.181 3.489 0.617 +0.00 +0.29", "Ge16 2.075 -0.786 -3.602 +0.01 +0.09", "Ge17 -2.184 0.608 3.496 -0.01 +0.30", "Ge18 0.608 -2.184 3.496 -0.01 +0.30"]}, "references": {"Al_Ge(-1)": "One Al lies on a 4-fold site of Ge, with 4 Ge at 2.44 to 2.45 Å.", "S_Ge(0)": "One S lies between the sites, with 3 Ge at 2.38 Å. A 4-fold site of Ge is empty, 1.08 Å from the S."}, "primitive_cell_Å": ["0.0000 2.8289 -2.8289", "-2.8285 -2.8288 0.0000", "0.0000 2.8289 2.8289"], "supercell_matrix": [[3, 6, 3], [3, 0, 3], [3, 0, -3]], "nearest_image_Å": 17}, "run_times": ["r²SCAN relaxation in VASP, with core levels and a triplet's single point, 3 runs (216 atoms): 1,289 to 1,726 s each on 16 vCPUs (AMD EPYC).", "r²SCAN relaxation of the perfect cell in VASP, with core levels (216 atoms): 403 s on 16 vCPUs (AMD EPYC).", "r²SCAN single point in VASP, and its Bader charges in critic2, 4 runs (216 atoms): 734 to 897 s each on 16 vCPUs (AMD EPYC, Intel Xeon).", "r²SCAN single points without a core hole and with each, in VASP, from a semilocal warm-up, 5 runs (216 atoms): 592 to 1,184 s each on 16 vCPUs (AMD EPYC, Intel Xeon).", "HSE06 single point without a core hole, in VASP, from a semilocal warm-up, 5 runs (216 atoms): 1,335 to 2,588 s each on 16 vCPUs (AMD EPYC, Intel Xeon).", "HSE06 single point with a core hole, in VASP, from a semilocal warm-up, 4 runs (216 atoms): 1,630 to 2,609 s each on 16 vCPUs (AMD EPYC, Intel Xeon).", "PBEsol single points without a core hole and with each, in VASP, from a semilocal warm-up, 4 runs (216 atoms): 379 to 558 s each on 16 vCPUs (AMD EPYC, Intel Xeon).", "PBEsol single point without a core hole, in VASP, from a semilocal warm-up (216 atoms): 180 s on 16 vCPUs (AMD EPYC)."]}